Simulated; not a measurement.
{"subject": "Diffusion of one Pd adatom on Mo(211)", "series": ["Adatoms on Mo(211), in which the adatom changes", "Pd adatoms on metals' bcc (211) faces, in which the substrate's metal changes"], "substrate": "The cell has Mo₈₄ and one adatom, in 10.89 × 13.34 Å at 90°, and is 23.2 Å high. It was cut from the bcc crystal (a = 3.143 Å in r²SCAN+rVV10), with close-packed rows along x, and its lowest 36 atoms are held. The clean slab was relaxed in each semilocal method, also from one random shake, which found nothing lower by over 0.02 eV. No other reconstruction was tried, whatever the real face does.", "method": {"r²SCAN+rVV10": "Plane-wave PAW in the DFT code, with a cutoff of 450 eV (the middle of a smooth one), 3 × 3 k-points centred on Γ, Gaussian smearing of 0.15 eV extrapolated to zero, and a dipole correction. Sites and saddles were run without spin, unless a test of each found a lower magnetic state. Each site and saddle is converged to 0.03 eV/Å on DFT's own forces, and each saddle's DFT curvature along its path is negative or nearly zero, unless a doubt says otherwise. Forces had an SCF tolerance of 1e-6 eV an atom, which is looser than the default. Each energy had the default, and the program's search for lower electronic states. In a magnetic slab that search keeps the order of the slab's moments.", "PBEsol": "Converged in the same way at its own lattice constant (-0.4%), with a cutoff of 420 eV. Its points began at r²SCAN+rVV10's, and it had no search of its own for other sites or paths.", "RPBE": "Converged in the same way at its own lattice constant (+1.0%), with a cutoff of 420 eV. r²SCAN+rVV10's points didn't give its barriers, so it had a search of its own, from those paths.", "search": "The learned potential PET-MAD-S v1.6.0 and then PET-OMAD-S v1.0.0, corrected to this case's 28 r²SCAN+rVV10 points, proposed the structures. From 9 unlike places it found 1 site and traced 2 paths between sites, and 2 exchanges with one surface atom, of which DFT followed the lowest if it came within about 0.6 eV of the hops. Every energy here is DFT's, but which sites a saddle joins, and the stability of each point in other directions, rest on that corrected potential.", "left_out": "The energies have no zero-point or thermal part, and no spin–orbit coupling. The cell is neutral, and the surface has no defects but those named."}, "known_errors": ["Against 87 measured barriers on flat faces, mostly of metals, r²SCAN+rVV10's median error is 26% (0.08 eV), more often too high than too low, which misses our mark of 20%. Between cases that share an adatom or a substrate and differ by over 0.1 eV, it has the right order in 169 of 186 pairs, with a mean error of 47% of the mean difference. The measurements have errors too, and those of different laboratories sometimes differ severalfold. On the 67 that all three have, the median errors are 25% in r²SCAN+rVV10, 26% in PBEsol and 19% in RPBE.", "Against 26 measured adsorption energies of metal atoms, nearly all on metals, r²SCAN+rVV10's median error is 26% (0.53 eV; always guessing the measured median gives 15%), and it binds too strongly in 21. That misses our mark of 10%.", "A harder search from other starts, begun on another potential, was made for 24 random cases of this sort. It changed none of 31 barriers by over 0.03 eV, and 2 more had a value in only one of the searches. Rearranged structures are only met by chance, and it met one over 0.1 eV below the usual search's lowest in 1 of those cases. In one its lowest site was 1.6 eV (20%) higher.", "In 15 random cases on flat metals, two more layers with a finer k-mesh and more vacuum changed barriers by a mean of 0.01 eV (2% of their mean size) and at most 0.03 eV, and adsorption energies by a mean of 0.04 eV (1% or less of their mean size) and at most 0.14 eV. In 1 case the larger cell gave no barrier. In one more the two cells' lowest sites were unlike structures, 2.8 eV apart.", "In 11 random cases on flat metals, a wider cell changed barriers by a mean of 0.01 eV (3% of their mean size) and at most 0.07 eV, and adsorption energies by a mean of 0.04 eV (1% of their mean size) and at most 0.11 eV. In one more the two cells' lowest sites were unlike structures, 1.1 eV apart."], "meanings": "An adsorption energy is from the clean slab and the free atom, and is negative where the atom binds. A barrier for hopping is the highest saddle on the lowest route that was found from the adatom's lowest site to a copy of it, less that site's energy. A structure counts as rearranged, and not as a site, if an atom of the slab has left its place, or if the adatom lies over 2 Å below where it would touch the slab from above (by covalent radii). In an exchange the adatom takes a surface atom's place, and that atom becomes the adatom. Its barrier also counts from the lowest site.", "doubts": ["Some of these results are doubtful; see the notes after them."], "energies_eV": {"barrier for hopping, in the easiest direction": {"r²SCAN+rVV10": 0.302, "PBEsol": 0.293, "RPBE": 0.238}, "barrier for hopping, in any other direction": {"r²SCAN+rVV10": 1.28, "PBEsol": 1.324, "RPBE": 1.023}, "barrier for exchange with a surface atom": {"r²SCAN+rVV10": 1.706, "PBEsol": 1.657, "RPBE": 1.561}, "adsorption energy": {"r²SCAN+rVV10": -5.119, "PBEsol": -5.177, "RPBE": -3.996}, "energy after an exchange, from the adatom's lowest site": {"r²SCAN+rVV10": 1.021}}, "agreement_between_methods": ["The barrier for hopping spans 0.064 eV among these 3 methods, or 23% of their mean size.", "The adsorption energy spans 1.181 eV among these 3 methods, or 25% of their mean size.", "Of the easiest hop and exchange, the easiest hop is lower in r²SCAN+rVV10, PBEsol and RPBE.", "They agree on the sign of each energy that more than one of them gives."], "rates_per_second": {"about": "At 25, 100, 250 and 400 °C, for crossing one copy of that saddle from the site that its barrier counts from, by transition-state theory with no tunnelling or recrossing. Every method takes r²SCAN+rVV10's prefactors, which treat the adatom alone, on a held slab, as a quantum harmonic oscillator. The prefactors haven't been checked against measurements, and an error of 0.1 eV in a barrier changes a rate 49-fold at 25 °C and 5.6-fold at 400 °C.", "hopping, in the easiest direction": {"prefactor": "1.5e12, 1.5e12, 1.5e12, 1.5e12 (from vibrations of 1.7, 2.5 and 4.4 THz at the site, and 2.8 and 4.6 THz across the saddle)", "r²SCAN+rVV10": "1.2e7, 1.3e8, 1.9e9, 8.2e9", "PBEsol": "1.7e7, 1.7e8, 2.3e9, 9.6e9", "RPBE": "1.4e8, 9.2e8, 7.7e9, 2.5e10", "fastest_over_slowest": "12, 7.3, 4.1, 3"}, "hopping, in any other direction": {"prefactor": "1.5e12, 1.5e12, 1.5e12, 1.5e12 (from vibrations of 1.7, 2.5 and 4.4 THz at the site, and 2.4 and 5.2 THz across the saddle)", "r²SCAN+rVV10": "3.5e-10, 7.9e-6, 7.1e-1, 4.0e2", "PBEsol": "6.4e-11, 2.0e-6, 2.7e-1, 1.9e2", "RPBE": "7.8e-6, 2.3e-2, 2.1e2, 3.4e4", "fastest_over_slowest": "1.2e5, 1.2e4, 7.9e2, 1.8e2"}, "exchange with a surface atom": {"prefactor": "1.5e12, 1.5e12, 1.5e12, 1.5e12 (assumed to be that for hopping in the easiest direction, so these rates may be tenfold off or more)", "r²SCAN+rVV10": "2.2e-17, 1.4e-11, 5.5e-5, 2.5e-1", "PBEsol": "1.5e-16, 6.3e-11, 1.6e-4, 5.9e-1", "RPBE": "6.2e-15, 1.2e-9, 1.4e-3, 3.1e0", "fastest_over_slowest": "2.8e2, 91, 25, 12"}}, "routes_in_r²SCAN+rVV10": {"barrier for hopping, in the easiest direction": "The route runs along the close-packed rows. On the corrected potential the route has 1 move, of 2.7 Å, and advances by (2.7, 0.0) Å.", "barrier for hopping, in any other direction": "The route runs across the close-packed rows. On the corrected potential the route has 1 move, of 4.5 Å, and advances by (0.0, -4.5) Å.", "barrier for exchange with a surface atom": "On the corrected potential the Mo atom that is pushed out ends 5.2 Å from where the adatom was, across the close-packed rows."}, "sites_and_saddles_in_r²SCAN+rVV10": {"lowest site": {"nearest_neighbours_A": "1 Mo at 2.59, 2 Mo at 2.72, 1 Mo at 2.92", "height_over_the_clean_slab's_outermost_atom_A": 1.26, "most_displaced_atom_of_the_slab": "Mo, by 0.07 Å", "adatom's_Bader_charge_e": -0.65, "adatom's_Hirshfeld_moment_muB": 0.0, "cell's_moment_muB": 0.22, "change_in_the_work_function_eV": 0.03, "atoms_around_the_adatom_A": "Pd 0.00 0.00 0.00; Mo 0.97 0.00 -2.41; Mo -0.87 2.26 -1.25; Mo -0.87 -2.26 -1.25; Mo -1.79 0.00 -2.31; Mo 1.85 2.18 -1.24; Mo 1.85 -2.18 -1.24"}, "saddle of the hop in the easiest direction": {"energy_over_the_lowest_site_eV": 0.302, "nearest_neighbours_A": "1 Mo at 2.60, 2 Mo at 2.65", "height_over_the_clean_slab's_outermost_atom_A": 1.38, "most_displaced_atom_of_the_slab": "Mo, by 0.07 Å", "adatom's_Bader_charge_e": -0.57, "adatom's_Hirshfeld_moment_muB": -0.01, "cell's_moment_muB": 0.15, "change_in_the_work_function_eV": 0.02, "adatom's_rough_share_of_the_motion_along_the_path": 0.96, "atoms_around_the_adatom_A": "Pd 0.00 0.00 0.00; Mo -0.58 0.00 -2.53; Mo 0.41 2.23 -1.38; Mo 0.41 -2.23 -1.38; Mo 2.17 0.00 -2.46; Mo -2.29 2.19 -1.36; Mo -2.28 -2.19 -1.36; Mo 3.09 2.22 -1.36; Mo 3.09 -2.22 -1.36; Mo -3.27 0.00 -2.47"}, "saddle of the hop in another direction": {"energy_over_the_lowest_site_eV": 1.28, "nearest_neighbours_A": "1 Mo at 2.49, 1 Mo at 2.51", "height_over_the_clean_slab's_outermost_atom_A": 2.11, "most_displaced_atom_of_the_slab": "Mo, by 0.07 Å", "adatom's_Bader_charge_e": -0.53, "adatom's_Hirshfeld_moment_muB": 0.01, "cell's_moment_muB": 0.46, "change_in_the_work_function_eV": 0.0, "adatom's_rough_share_of_the_motion_along_the_path": 0.99, "atoms_around_the_adatom_A": "Pd 0.00 0.00 0.00; Mo 1.39 0.00 -2.07; Mo -1.42 0.00 -2.07; Mo 0.39 -2.21 -3.20; Mo 0.39 2.21 -3.20; Mo -0.55 0.00 -4.48; Mo 4.00 0.00 -2.09; Mo -2.33 -2.22 -3.20; Mo -2.33 2.23 -3.21"}, "saddle of the exchange": {"energy_over_the_lowest_site_eV": 1.706, "nearest_neighbours_A": "1 Mo at 2.59, 1 Mo at 2.65, 1 Mo at 2.68, 1 Mo at 2.78, 1 Mo at 3.07", "height_over_the_clean_slab's_outermost_atom_A": 0.74, "most_displaced_atom_of_the_slab": "Mo, by 1.84 Å, with its neighbours 1 Mo at 2.40, 1 Mo at 2.41, 1 Pd at 2.65 Å", "adatom's_Bader_charge_e": -0.72, "adatom's_Hirshfeld_moment_muB": 0.04, "cell's_moment_muB": 1.45, "change_in_the_work_function_eV": 0.03, "adatom's_rough_share_of_the_motion_along_the_path": 0.41, "atoms_around_the_adatom_A": "Pd 0.00 0.00 0.00; Mo -1.31 1.26 -1.85; Mo 0.10 -2.65 -0.01; Mo 1.52 1.22 -1.83; Mo 2.49 -0.99 -0.75; Mo -2.80 -0.98 -0.81; Mo 0.52 -0.99 -3.05; Mo -0.27 3.41 -0.73; Mo -2.16 -0.99 -3.14; Mo -1.31 -3.23 -1.86; Mo 1.54 -3.20 -1.86"}, "end of the exchange": {"energy_over_the_lowest_site_eV": 1.021, "nearest_neighbours_A": "1 Mo at 2.67, 1 Mo at 2.73, 1 Mo at 2.76, 1 Mo at 2.79, 1 Mo at 2.83, 1 Mo at 2.99, 1 Mo at 3.01, 1 Mo at 3.05, 1 Mo at 3.16", "height_over_the_clean_slab's_outermost_atom_A": 0.14, "most_displaced_atom_of_the_slab": "Mo, by 3.03 Å, with its neighbours 1 Mo at 2.37, 1 Mo at 2.58, 1 Mo at 2.59 Å", "place": "in the place of the atom that it pushed out", "adatom's_Bader_charge_e": -0.76, "adatom's_Hirshfeld_moment_muB": 0.01, "cell's_moment_muB": 0.35, "change_in_the_work_function_eV": -0.04, "atoms_around_the_adatom_A": "Pd 0.00 0.00 0.00; Mo 0.78 0.04 -2.55; Mo -0.99 -2.20 -1.28; Mo 2.76 0.06 -0.14; Mo -1.04 2.29 -1.21; Mo -2.83 -0.01 -0.13; Mo -1.84 -2.16 0.94; Mo 1.73 -2.14 -1.23; Mo 1.70 2.22 -1.23; Mo -1.94 0.05 -2.50"}}, "in_the_other_searches": {"RPBE": {"lowest site": {"nearest_neighbours_A": "1 Mo at 2.64, 2 Mo at 2.78, 1 Mo at 2.99, 2 Mo at 3.16", "size_of_the_adatom's_moment_muB": 0.0}, "saddle of the easiest hop": {"nearest_neighbours_A": "1 Mo at 2.65, 2 Mo at 2.70", "size_of_the_adatom's_moment_muB": 0.0}}}, "clean_surface": {"work_function_eV": {"r²SCAN+rVV10": 4.17, "PBEsol": 4.17, "RPBE": 3.91}, "top_layer's_d_band_centre_from_the_Fermi_level_eV": {"r²SCAN+rVV10": {"Mo": -0.21}}, "largest_Hirshfeld_moment_of_an_atom_muB": {"r²SCAN+rVV10": 0.22, "PBEsol": 0.0, "RPBE": 0.0}}, "free_atom": {"moment_muB": {"r²SCAN+rVV10": 0.0, "PBEsol": 0.0, "RPBE": 0.0}}, "notes_on_the_results": {"doubts": ["For the saddle of the exchange and end of the exchange, the program warned in r²SCAN+rVV10 that it couldn't confirm the electronic state as the lowest.", "The clean slab is magnetic in r²SCAN+rVV10 (up to 0.22 μB on an atom), but not in PBEsol and RPBE. That magnetism may be an error of the functional, which its values then carry."]}, "run_times": ["r²SCAN+rVV10 relaxation of a bulk metal in the DFT code (1 atoms): 9 s on 8 vCPUs (AMD EPYC).", "r²SCAN+rVV10 relaxation of a clean slab (84 atoms): 2,131 s on 16 vCPUs (AMD EPYC).", "search for sites and paths on the learned potential PET-MAD-S v1.6.0 (85 atoms): 195 s on 8 vCPUs (AMD EPYC).", "r²SCAN+rVV10 single points that steer the search in the DFT code, 6 runs (85 atoms): 22 to 77 s each on one H100.", "search for sites and paths on the learned potential PET-OMAD-S v1.0.0, corrected to the DFT points so far, 7 runs (85 atoms): 122 to 228 s each on 8 vCPUs (AMD EPYC, Intel Xeon).", "r²SCAN+rVV10 points that settle a minimum, and its search for lower states, in the DFT code, 3 runs (85 atoms): 131 to 259 s each on one H100.", "r²SCAN+rVV10 points that settle a saddle, and its search for lower states, in the DFT code, 4 runs (85 atoms): 124 to 307 s each on one H100.", "r²SCAN+rVV10 single point of a clean slab, with the search for lower states, in the DFT code (84 atoms): 2,612 s on 16 vCPUs (AMD EPYC).", "r²SCAN+rVV10 states of a free atom in the DFT code (1 atoms): 108 s on 8 vCPUs (AMD EPYC).", "r²SCAN+rVV10 single points for the adatom's vibrations in the DFT code, 3 runs (85 atoms): 56 to 79 s each on one H100.", "PBEsol relaxation of a bulk metal in the DFT code (1 atoms): 7 s on 8 vCPUs (AMD EPYC).", "PBEsol relaxation of a clean slab, 2 runs (84 atoms): 53 to 301 s each on 16 vCPUs (AMD EPYC).", "PBEsol single point of a clean slab, with the search for lower states, in the DFT code (84 atoms): 290 s on 16 vCPUs (AMD EPYC).", "PBEsol states of a free atom in the DFT code (1 atoms): 14 s on 8 vCPUs (AMD EPYC).", "PBEsol points that settle a minimum, and its search for lower states, in the DFT code (85 atoms): 41 s on one H100.", "PBEsol points that settle a saddle, and its search for lower states, in the DFT code, 4 runs (85 atoms): 36 to 42 s each on one H100.", "RPBE relaxation of a bulk metal in the DFT code (1 atoms): 7 s on 8 vCPUs (AMD EPYC).", "RPBE relaxation of a clean slab, 2 runs (84 atoms): 43 to 375 s each on 16 vCPUs (AMD EPYC).", "RPBE single point of a clean slab, with the search for lower states, in the DFT code (84 atoms): 322 s on 16 vCPUs (AMD EPYC).", "RPBE states of a free atom in the DFT code (1 atoms): 18 s on 8 vCPUs (AMD EPYC).", "RPBE points that settle a minimum, and its search for lower states, in the DFT code, 2 runs (85 atoms): 36 to 55 s each on one H100.", "RPBE points that settle a saddle, and its search for lower states, in the DFT code, 4 runs (85 atoms): 36 to 92 s each on one H100.", "RPBE single points that steer the search in the DFT code, 3 runs (85 atoms): 10 to 21 s each on one H100."]}